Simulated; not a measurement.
{"formula": "La2YScP4", "space_group": "P2/m", "property": "relaxed structure and formation energy", "method": {"name": "r²SCAN", "program": "dft", "known_error": "On compounds other than oxides and halides in our tests, it missed measured formation enthalpies by 0.06 eV per atom and volumes by 1.6% on average. Its competing phases and elements may have used any of our builds. Put on one zero, their energies agreed within 0.13 meV per atom in nine of ten, but about one magnetic run in fifty ended in another state."}, "notes": ["A learned potential took the relaxation's first steps, and DFT finished it. No distortion of lower symmetry was looked for, except any that an order of spins or orbitals brings, so the crystal may be unstable against one.", "The hull is built from a list of measured and predicted phases of these elements, in the same method. Most of those were relaxed by a learned potential and then loosely by DFT, which in a few left the potential's cell as it was.", "In our tests the cohesive energies of 22 transition metals missed by 0.4 eV per atom on average, and a compound carries its elements' errors in proportion.", "The states at the Fermi level are averaged over about 0.1 eV.", "A label such as La1 counts that element's sites, in the structure's order.", "Our list of phases has no other structure of this formula, so none was compared."], "structure": {"cell": {"a": 7.088, "b": 4.101, "c": 7.096, "beta": 109.5}, "sites": [["La", "1a", 0, 0, 0], ["La", "1f", 0, 0.5, 0.5], ["Y", "1e", 0.5, 0.5, 0], ["Sc", "1g", 0.5, 0, 0.5], ["P", "2m", 0.2691, 0, 0.7499], ["P", "2n", 0.2734, 0.5, 0.2641]], "relaxed_in": "r²SCAN", "before_relaxation": {"source": "a calculated one from the Alexandria database", "space_group": "P2/m", "cell": {"a": 7.063, "b": 4.092, "c": 7.078, "beta": 109.52}, "sites": [["La", "1a", 0, 0, 0], ["La", "1f", 0, 0.5, 0.5], ["Y", "1e", 0.5, 0.5, 0], ["Sc", "1g", 0.5, 0, 0.5], ["P", "2m", 0.2685, 0, 0.7495], ["P", "2n", 0.2731, 0.5, 0.2643]]}}, "values": {"formation_energy_eV_per_atom": -1.747, "energy_above_hull_meV_per_atom": 55, "cohesive_energy_eV_per_atom": 5.44, "band_gap_eV": 0.0, "states_at_fermi_level_per_eV_per_atom": 0.07, "unenhanced_sommerfeld_coefficient_mJ_per_K2_per_mol_of_atoms": 0.16, "density_g_per_cm3": 4.57, "volume_Å3_per_atom": 24.3, "magnetic_order": "none", "dimensions_of_bonding": 3, "is_polar": false, "nearest_neighbours_Å": {"Sc–P": 2.79, "Y–P": 2.84, "La–P": 2.95}, "neighbours": {"La1": "6 P at 3.01 Å [LaP₆ octahedron, angles 86 to 94°]", "La2": "6 P at 2.95 Å [LaP₆ octahedron, angles 86 to 94°]", "Y": "6 P (4 at 2.84 and 2 at 2.85 Å) [YP₆ octahedron, angles 86 to 94°]", "Sc": "6 P at 2.79 Å [ScP₆ octahedron, angles 85 to 95°]", "P1": "1 Sc at 2.79 Å, 2 Y at 2.84 Å and 3 La (2 at 2.95 and 1 at 3.01 Å)", "P2": "2 Sc at 2.79 Å, 1 Y at 2.85 Å and 3 La (1 at 2.95 and 2 at 3.01 Å)"}, "lowest_mixture_of_other_formulas": [{"formula": "LaP", "space_group": "Fm-3m", "share_of_atoms": 0.5, "formation_energy_eV_per_atom": -1.823, "structure_is_from": "the Materials Project"}, {"formula": "ScP", "space_group": "Fm-3m", "share_of_atoms": 0.25, "formation_energy_eV_per_atom": -1.693, "structure_is_from": "the Materials Project"}, {"formula": "YP", "space_group": "Fm-3m", "share_of_atoms": 0.25, "formation_energy_eV_per_atom": -1.872, "structure_is_from": "the Materials Project"}], "energy_above_that_mixture_meV_per_atom": 55}, "notes_on_the_results": {"notes": ["Through its 6 P, La1 shares edges with 6 La, 4 Y and 2 Sc, and corners with 6 Sc. Through its 6 P, La2 shares edges with 6 La, 2 Y and 4 Sc, and corners with 6 Y. Through its 6 P, Y shares edges with 6 La, 2 Y and 4 Sc, and corners with 6 La. Through its 6 P, Sc shares edges with 6 La, 4 Y and 2 Sc, and corners with 6 La.", "The formation energy is relative to double hcp La, hcp Y (ferromagnetic in r²SCAN, unlike the real metal; the moments lower that metal by about 40 meV per Y atom), hcp Sc (ferromagnetic in r²SCAN, unlike the real metal; the moments lower that metal by about 40 meV per Sc atom) and black P (measured enthalpies usually start from red P or else from white P, which lies higher).", "No lower state came from starting with parallel spins.", "It has no gap, as the valence and conduction bands overlap, by at least 0.28 eV."]}, "run_times": {"relaxation_and_ground_state": ["The learned potential PET-MAD, first guess at the structure, which DFT may not use (8 atoms): 10 s on 4 vCPUs (Intel Xeon).", "r²SCAN single point, 4 runs (8 atoms): from 11 s (168 k-points, light settings) to 17 s (168 k-points, spin-polarised, light settings) on 4 vCPUs (AMD EPYC), summing to 56 s.", "r²SCAN single point (8 atoms, 432 k-points): 9 s on 16 vCPUs (AMD EPYC).", "r²SCAN relaxation (8 atoms, 224 k-points, 4 steps): 9 s on 16 vCPUs (AMD EPYC).", "r²SCAN single point with band energies, 2 runs (8 atoms, 240 k-points): 12 s (bands at 298 k-points) and 17 s (bands at 1,061 k-points) on 16 vCPUs (AMD EPYC).", "r²SCAN single point with band energies (8 atoms, 240 k-points, bands at 10 k-points): 15 s on 4 vCPUs (AMD EPYC).", "Together these used 18 vCPU-minutes."]}}